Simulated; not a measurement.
{"formula": "Fe9Ti7O24", "space_group": "P1", "property": "refractive index and optical absorption", "method": {"name": "r²SCAN+U by independent particles, moved to HSE06's gap, without excitons, local fields, phonons or spin–orbit coupling", "program": "dft", "known_error": "We have no test on magnets, and in our tests on 54 other crystals with direct gaps over 1.2 eV, it missed the refractive index measured below the gap by 3% on average."}, "notes": ["In a magnet one shift for all transitions is crude, and those within an ion's own shell, which colour many such crystals, are missing.", "The onsets share the error of HSE06's gap. In our tests on 44 magnetic insulators of 3d metals, HSE06 missed the measured gap, mostly an edge of absorption, by 0.7 eV on average, and was usually too wide.", "Coordinates of k are in the reciprocal axes of the conventional cell.", "The remaining notes are on the crystal's structure and ground state.", "In our tests on oxides, the gap in r²SCAN with a U missed measured ones by 0.5 eV on average, and was about as often too wide as too narrow.", "r²SCAN+U can choose the wrong magnetic order, or give one to a crystal that really has none."], "caution": "Some of these results are doubtful; see the notes after them.", "structure": {"cell": {"a": 7.497, "b": 7.541, "c": 8.828, "alpha": 67.05, "beta": 67.07, "gamma": 85.36}, "sites": [["Fe", "1a", 0, 0, 0], ["Fe", "1a", -0.0029, 0.4945, 1.0064], ["Fe", "1a", 0.1786, 0.1866, 0.2116], ["Fe", "1a", 0.2516, 0.2485, 0.5006], ["Fe", "1a", 0.4335, 0.9304, 0.7158], ["Fe", "1a", 0.4955, 0.0006, 0.002], ["Fe", "1a", 0.6861, 0.6862, 0.2099], ["Fe", "1a", 0.7466, 0.7494, 0.5098], ["Fe", "1a", 0.936, 0.4254, 0.7182], ["Ti", "1a", 0.1777, 0.6939, 0.213], ["Ti", "1a", 0.246, 0.7449, 0.5044], ["Ti", "1a", 0.4377, 0.4327, 0.7146], ["Ti", "1a", 0.4951, 0.4988, 0.0085], ["Ti", "1a", 0.6864, 0.1817, 0.2105], ["Ti", "1a", 0.7471, 0.2473, 0.5038], ["Ti", "1a", 0.9383, 0.9351, 0.7119], ["O", "1a", -0.0005, 0.1666, 0.4593], ["O", "1a", 0.0208, 0.1574, 0.7578], ["O", "1a", 0.166, 0.5342, 0.4439], ["O", "1a", 0.1789, 0.5134, 0.7618], ["O", "1a", 0.1868, 0.5091, 0.1106], ["O", "1a", 0.2348, 0.9293, 0.6006], ["O", "1a", 0.2587, 0.9185, 0.9708], ["O", "1a", 0.2597, 0.9014, 0.2765], ["O", "1a", 0.4102, 0.2851, 0.951], ["O", "1a", 0.4329, 0.2681, 0.2515], ["O", "1a", 0.4471, 0.2487, 0.6185], ["O", "1a", 0.4869, 0.6768, 0.1087], ["O", "1a", 0.4991, 0.6673, 0.4724], ["O", "1a", 0.5123, 0.6533, 0.7768], ["O", "1a", 0.664, 0.0354, 0.4426], ["O", "1a", 0.6887, 0.0144, 0.7465], ["O", "1a", 0.6892, 0.0058, 0.109], ["O", "1a", 0.7332, 0.428, 0.6064], ["O", "1a", 0.7498, 0.4254, 0.9676], ["O", "1a", 0.7723, 0.4036, 0.268], ["O", "1a", 0.924, 0.7683, 0.9415], ["O", "1a", 0.9247, 0.7641, 0.2523], ["O", "1a", 0.9421, 0.7454, 0.6175], ["O", "1a", 0.9836, 0.1968, 0.0956]], "relaxed_in": "r²SCAN+U (U = 2.5 eV on Fe and 1.4 eV on Ti)", "starting_structure": "a calculated one from the Materials Project"}, "values": {"refractive_index_at_long_wavelengths": 2.37, "electronic_permittivity": 5.62, "refractive_index_at_589_nm": 2.28, "refractive_index_at_589_nm_by_polarisation": {"at 44° from b": 2.14, "at 40° from c": 2.31, "at 48° from b": 2.38}, "birefringence_at_long_wavelengths": 0.171, "birefringence_at_589_nm": 0.243, "abbe_number": null, "onset_of_direct_absorption_at_1_per_μm_eV": 1.65, "onset_above_band_gap_eV": 0.09, "onset_of_direct_absorption_at_10_per_μm_eV": 1.81, "direct_absorption_at_589_nm_per_μm": 1.9, "efficiency_of_an_ideal_solar_cell_0.5_μm_thick_by_direct_absorption_percent": 27.2}, "ground_state": {"method": "r²SCAN+U", "program": "dft", "energy_above_hull_meV_per_atom": 9, "magnetic_order": "ferrimagnetic", "kind_of_order_is_decided_in_this_method": false}, "notes_on_the_results": {"notes": ["Every transition is moved up by 0.54 eV, which makes the least direct gap 1.58 eV, as in HSE06. The band gap in HSE06 is 1.56 eV, and without phonons nothing is absorbed between the two. The calculated cell is nearly 4 copies of a smaller one, whose bands it folds together, so the least direct gap here may be an indirect gap of that smaller cell.", "The transition across r²SCAN+U's least direct gap, at the zone-boundary point k = (0, 0, 0.5) in this cell's folded zone, is forbidden or nearly so: its Kane energy 2|p|²/m is under 0.01 eV. No transition at that point up to 3.0 eV higher has a mean Kane energy of 1 eV.", "Some polarisation reaches 1 per μm at 1.59 eV, and at 1.72 eV all of them do, a spread of 0.13 eV. The first polarisation lies at 51° from a and the last at 48° from a, 83° apart.", "Up to 9 eV, the mean ε₂, smoothed by 0.1 eV, has peaks of 1.8 at 1.9 eV, 5.4 at 6.4 eV and 6.1 at 8.2 eV.", "Light of 589 nm lies above the direct gap, so the index there is the real part of a complex one, which we haven't tested and which can change fast with the wavelength. The mean index rises by 0.2055 from 656 to 486 nm, for an Abbe number of 6.3, which doesn't count, since the crystal absorbs at or near those wavelengths.", "Sunlight (AM1.5G) offers 27.0 mA/cm² above the band gap of 1.56 eV, of which a film 500 nm thick on a mirror, with no reflection at its front, absorbs 23.5. With only the radiative loss of a perfect absorber with that gap, a film's efficiency would be 27.2%.", "The remaining notes are on the crystal's structure and ground state.", "The magnetic order is undecided, since the lowest states are too close to rank with confidence.", "The gap depends on the order: in r²SCAN+U and on the same k-points, another state, with opposed spins and no net moment, has a gap that is 0.05 eV wider."]}, "run_times": {"this_property": ["HSE06 single point with band energies (40 atoms, 3×3×3 k-mesh, bands at 7 k-points, spin-polarised): 7.0 min on 32 vCPUs (Intel Xeon).", "r²SCAN+U single point with independent-particle optics (40 atoms, 100 k-points, 380 bands, k·p interpolation between the k-points, spin-polarised): 14 min on 16 vCPUs (Intel Xeon).", "r²SCAN+U single point with independent-particle optics (40 atoms, 100 k-points, 1 k-point for the optics, 129 empty bands, spin-polarised): 23 min on 16 vCPUs (Intel Xeon).", "Together these used 13 vCPU-hours."]}}